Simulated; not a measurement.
{"formula": "Ag2SiTe3", "space_group": "Cc", "property": "point defect", "of": {"defect": "Si vacancy"}, "method": {"name": "HSE06 supercell at one k-point, with the atoms held where r²SCAN+rVV10 left them after a search in PBEsol, and corrected for its size", "program": "VASP 6.6.1, with our DFT code for the band gap and the permittivities, and pydefect 0.10.1 for the correction", "known_error": "This sort of defect wasn't checked systematically, but donors' levels deeper than 0.1 eV were 0.3 eV from measured ones on average, and anion vacancies' 0.5 eV."}, "notes": ["Charges from +2 to −4 were calculated, in a supercell of 48 atoms whose images lie 11.4 Å apart. There, at one mean-value k-point, away from Γ, VASP relaxed 49 defect structures with PBEsol, and then, with r²SCAN+rVV10, the best at each charge that the defect held. A relaxation stops, often at its first step in the second functional, once it is predicted to gain under 4 meV more in the first or 8 meV in the second, and that gain is counted. One that runs out of steps may have up to 50 meV left. The size correction (after Kumagai and Oba) uses a static permittivity taken as 12.0 to 13.8 by axis. In our DFT code's perturbation theory with r²SCAN a polar vibration is too near zero in frequency to fix the permittivity, and that vibration is taken as real and very soft.", "Only the nearest neighbours are listed, so longer bonds may be left out.", "The remaining notes are on the crystal's structure and ground state.", "r²SCAN+rVV10 puts Cu's and Ag's filled d levels too high, so such a compound's gap is typically 0.6 to 1.1 eV too narrow, and can close.", "With spin–orbit coupling a gap in r²SCAN+rVV10 is usually too narrow, so it needn't be nearer the real one than the gap without."], "caution": "Some of these results are doubtful; see the notes after them.", "values": {"host_band_gap_eV": 1.11, "stable_charges": [0, -2], "further_charges_may_be_stable": true, "transition_levels": [{"charges": "0/-2", "above_valence_band_eV": 0.56, "below_conduction_band_eV": 0.55}]}, "structure": {"cell": {"a": 7.431, "b": 13.48, "c": 7.399, "beta": 105.87}, "sites": [["Ag", "4a", 0, 0.0958, 0], ["Ag", "4a", 0.0325, 0.2654, 0.5385], ["Si", "4a", 0.0421, 0.42, 0.0421], ["Te", "4a", 0.3884, 0.4161, 0.1143], ["Te", "4a", 0.3988, 0.0695, 0.1777], ["Te", "4a", 0.4135, 0.2321, 0.6507]], "relaxed_in": "r²SCAN+rVV10", "starting_structure": "a guess, made by putting other elements into another crystal's structure, and relaxing or resizing it with learned potentials"}, "ground_state": {"method": "r²SCAN+rVV10", "program": "our DFT code", "energy_above_hull_meV_per_atom": 21, "magnetic_order": "none"}, "notes_on_the_results": {"notes": ["VASP then ran HSE06 on six of the defect's structures and on the perfect cell, with the atoms held. Those are the states that were stable in r²SCAN or might become so, and the hybrid hasn't tested any other charge. The valence-band top is the perfect cell's highest level, moved by r²SCAN's step from its k-point to the true top, and the gap of 1.1 eV is HSE06's by our DFT code. These values leave out spin–orbit coupling, which narrows the ground state's gap by 0.15 eV.", "As the Fermi level rises through the gap, the defect's charge goes from 0 to −2. (0/−2) lies 0.56 eV above the valence-band top and 0.55 eV below the conduction-band bottom. It takes more than one electron at once, but there the charge −1 lies 0.07 eV higher, so near that a negative U isn't shown. No positive state was found to be stable in the gap (though the crossing (+1/0) lies only 0.02 eV inside the valence band).", "Counting from the valence-band top, the study from r²SCAN+rVV10's energies, in the same gap, has (0/−1) at 0.35 eV; (−1/−2) at 0.48 eV.", "At a charge of −2, its 4 nearest Te (at first 2.48 to 2.62 Å away) move by up to 0.7 Å inwards, and two Te have formed a bond of 2.97 Å. At a charge of 0, one Te atom nearby moves 1.7 Å towards the site, and then has 1 Ag at 2.75 Å and 2 Te at 2.78 to 2.83 Å.", "At a charge of +2, +1 and 0 at least one starting structure didn't settle, or rearranged the whole cell, and is left out. At a charge of −2 or above, the vacancy's holes can bond the anions around it in many ways. So further starting structures brought those anions together, or moved one towards the empty site. The most promising new structures, if any, were also relaxed in r²SCAN+rVV10, and count where it finds them clearly lower. A still lower one isn't ruled out.", "The remaining notes are on the crystal's structure and ground state.", "Another structure of this formula, one built by analogy with a form of Ag₂SiS₃, in space group P2_1/c, lies 6 meV per atom below the crystal."]}, "run_times": {"this_property": ["Our DFT code, r²SCAN single point, 2 runs (12 atoms): 11 s (3×3×3 k-mesh) and 32 s (5×5×5 k-mesh) on 4 vCPUs (AMD EPYC).", "Our DFT code, r²SCAN single point with band energies (12 atoms, 80 k-points, bands at 104 k-points): 28 s on 16 vCPUs (AMD EPYC).", "Our DFT code, r²SCAN single point with band energies, 2 runs (12 atoms): 22 s (80 k-points, bands at 5 k-points) and 28 s (4×4×4 k-mesh, bands at 4 k-points) on 4 vCPUs (AMD EPYC).", "Our DFT code, HSE06 single point with band energies (12 atoms, 45 k-points, bands at 4 k-points): 5.4 min on 16 vCPUs (AMD EPYC).", "Our DFT code, HSE06 single point (12 atoms, 45 k-points): 2.6 min on 16 vCPUs (AMD EPYC).", "Our DFT code, r²SCAN DFPT Γ-point phonons, permittivity and Born charges with their ground state (12 atoms, 5×5×5 k-mesh, further k-points of its own for the field's response): 5.1 min on 16 vCPUs (AMD EPYC).", "pydefect, finite-size charge corrections, 48 runs: 2 to 3 s each on 4 vCPUs (AMD EPYC), summing to 99 s.", "Its runs, timed or not, include those on the perfect crystal, and the semilocal search for the defect's structures."]}}